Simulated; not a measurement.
{"formula": "Sr2GeO4", "space_group": "Fddd", "property": "Seebeck coefficient against doping and temperature", "of": {"carriers": "holes"}, "method": {"name": "Boltzmann equation at a constant relaxation time, on r²SCAN's bands with spin–orbit coupling", "program": "The DFT code and BoltzTraP2 26.3.1", "known_error": "In our only tests with gaps over 1 eV in r²SCAN, on three oxides and TiCoSb, whose gaps reach 2.2 eV, it fell short of all 14 measured coefficients, typically by a third."}, "notes": ["BoltzTraP2 interpolated the bands from 173 k-points that symmetry leaves distinct, and misses further points near the edges by about 2 meV.", "Each mass is that of one parabolic band with as many holes and the same conductivity or Seebeck coefficient.", "The values without an axis are for grains of all orientations side by side.", "While one sign of carrier conducts, the coefficient depends on how the relaxation time changes with energy, and not on its length. The second set of values has scattering in proportion to the density of states, which in doped crystals missed measurements by more, nearly always falling short, and sometimes had the wrong sign.", "Doping only moves the Fermi level in the static crystal's bands, which is crude at 10²¹ per cm³. Phonon drag and polarons are left out, and whether the crystal can be so doped or so heated isn't calculated.", "The remaining notes are on the crystal's structure and ground state.", "The gap in r²SCAN is typically 20 to 30% too narrow, by our tests."], "caution": "Some of these results are doubtful; see the notes after them.", "structure": {"origin_choice": 2, "cell": {"a": 6.574, "b": 10.463, "c": 13.05}, "sites": [["Sr", "16f", 0.125, 0.439, 0.125], ["Ge", "8a", 0.125, 0.125, 0.125], ["O", "32h", 0.0327, 0.2689, 0.4441]], "relaxed_in": "r²SCAN", "starting_structure": "a calculated one from the Alexandria database"}, "values": {"net_doping_per_cm3": [1e+18, 1e+19, 1e+20, 1e+21], "seebeck_coefficient_microvolt_per_K": {"300 K": [725, 526, 330, 140], "600 K": [784, 585, 387, 188], "900 K": [825, 626, 428, 231]}, "seebeck_coefficient_with_scattering_by_density_of_states_microvolt_per_K": {"300 K": [660, 462, 269, 104], "600 K": [747, 549, 351, 157], "900 K": [791, 592, 394, 197]}, "seebeck_coefficient_by_axis_microvolt_per_K": {"a": {"300 K": [725, 527, 330, 140], "600 K": [781, 582, 384, 185], "900 K": [819, 621, 422, 224]}, "b": {"300 K": [720, 522, 324, 134], "600 K": [778, 580, 382, 183], "900 K": [816, 618, 419, 221]}, "c": {"300 K": [730, 532, 335, 148], "600 K": [793, 594, 396, 198], "900 K": [840, 642, 444, 248]}}, "conductivity_over_relaxation_time_1e18_per_ohm_m_s": {"300 K": [0.0094, 0.094, 0.93, 8.3], "600 K": [0.0063, 0.063, 0.62, 5.6], "900 K": [0.0043, 0.043, 0.43, 3.9]}, "conductivity_over_relaxation_time_by_axis_1e18_per_ohm_m_s": {"a": {"300 K": [0.01, 0.1, 0.99, 8.9], "600 K": [0.0067, 0.067, 0.66, 5.9], "900 K": [0.0045, 0.045, 0.44, 4.1]}, "b": {"300 K": [0.01, 0.1, 0.99, 8.6], "600 K": [0.0064, 0.064, 0.64, 5.7], "900 K": [0.0043, 0.043, 0.42, 3.9]}, "c": {"300 K": [0.0082, 0.082, 0.81, 7.4], "600 K": [0.0058, 0.058, 0.57, 5.3], "900 K": [0.0042, 0.042, 0.42, 3.9]}}, "fermi_level_below_the_valence_band_top_eV": {"300 K": [-0.15, -0.09, -0.03, 0.04], "600 K": [-0.37, -0.25, -0.13, 0.0], "900 K": [-0.61, -0.43, -0.25, -0.07]}, "conductivity_mass_in_electron_masses": {"300 K": [3.0, 3.0, 3.0, 3.4], "600 K": [4.5, 4.5, 4.5, 5.0], "900 K": [6.5, 6.5, 6.6, 7.1]}, "seebeck_mass_in_electron_masses": {"300 K": [6.0, 6.0, 6.0, 5.6], "600 K": [4.7, 4.7, 4.7, 4.3], "900 K": [4.3, 4.3, 4.3, 4.2]}, "highest_power_factor_over_relaxation_time_1e10_W_per_m_K2_s": {"300 K": 17, "600 K": 20, "900 K": 21}, "doping_at_that_power_factor_per_cm3": {"300 K": 7e+20, "600 K": 9e+20, "900 K": 1e+21}, "seebeck_coefficient_at_that_power_factor_microvolt_per_K": {"300 K": 174, "600 K": 195, "900 K": 231}, "gap_of_these_bands_eV": 4.17}, "ground_state": {"method": "r²SCAN", "program": "dft", "energy_above_hull_meV_per_atom": 22, "magnetic_order": "none"}, "notes_on_the_results": {"notes": ["The bands have a gap of 4.17 eV, against a gap of 4.17 eV without spin–orbit coupling.", "Within 0.3 eV of their top, the valence bands have maxima at a point near k = (0, 0.61, 0) (2 valleys), at a point near k = (0.6, 0.01, 0.01) (2 valleys, 0.01 eV lower) and at the zone-boundary point k = (0.5, 0.5, 0.5) (2 valleys, 0.27 eV lower). Here k is in the reciprocal axes of the conventional cell. Valleys with a barrier of under 15 meV between them count as one.", "The highest power factor is sought among the dopings of 10¹⁷ to 10²¹ per cm³ that give the coefficient the carriers' own sign, and leave the Fermi level within 0.5 eV of the gap. At 900 K it is still rising at one of those limits.", "The remaining notes are on the crystal's structure and ground state.", "The crystal lies 22 meV per atom above another structure of this formula, one from the Materials Project in space group Pna2_1."]}, "run_times": {"this_property": ["r²SCAN+SOC single point with band energies, 3 runs (14 atoms, 45 k-points): from 9 s (bands at 42 k-points) to 34 s (bands at 138 k-points) on 16 vCPUs (AMD EPYC), summing to 58 s.", "BoltzTraP2, band interpolation and Boltzmann transport (14 atoms, 14 bands, 173 irreducible k-points): 5 s on 4 vCPUs (AMD EPYC).", "BoltzTraP2, band interpolation and search for valleys (14 atoms, 14 bands, 173 irreducible k-points): 3 s on 4 vCPUs (AMD EPYC).", "Together these used 16 vCPU-minutes."]}}